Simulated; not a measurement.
{"formula": "C5H5CdCl3N4", "space_group": "P2_1/c", "property": "effective masses", "method": {"name": "r²SCAN+rVV10 without spin–orbit coupling or phonons, as the bare bands' conductivity masses, averaged over each edge's carriers at 300 K", "program": "The DFT code and BoltzTraP2 26.3.1"}, "notes": ["A carrier's mass is the harmonic mean over directions.", "The distance to the next band is the least at one k-point, among the states within 0.1 eV of the edge.", "A density-of-states mass gives the effective density of states at 300 K, and can lie under the conductivity mass where a band isn't parabolic.", "Values are capped at 50 mₑ. A heavier mass is only rough, and the interpolation's noise can make it far too light.", "Coordinates of k are in the reciprocal axes of the conventional cell.", "The remaining notes are on the crystal's structure and ground state.", "The gap in r²SCAN+rVV10 is typically 20 to 30% too narrow, by our tests."], "caution": "Some of these results are doubtful; see the notes after them.", "values": {"electron_mass_mₑ": 5.3, "electron_masses_by_direction_mₑ": {"at 5° from the normal to the ab plane": 3.7, "along b": 4.9, "at 5° from a": 11}, "electron_density_of_states_mass_mₑ": 4.4, "effective_density_of_conduction_states_at_300_K_per_cm3": 2.3e+20, "conduction_bottom_at": "zone-boundary point k = (0.5, 0, 0)", "distance_to_the_next_conduction_band_eV": 0.0, "hole_mass_mₑ": 6.9, "hole_masses_by_direction_mₑ": {"along c": 3.5, "along b": 7.3, "normal to the bc plane": "over 50"}, "hole_density_of_states_mass_mₑ": 6.2, "effective_density_of_valence_states_at_300_K_per_cm3": 3.8e+20, "valence_top_at": "zone-boundary point k = (0.5, 0, 0)", "distance_to_the_next_valence_band_eV": 0.0}, "structure": {"cell": {"a": 11.683, "b": 12.344, "c": 6.648, "beta": 96.81}, "sites": [["Cd", "4e", 0.1751, 0.2456, 0.4495], ["C", "4e", 0.139, 0.6053, 0.8102], ["C", "4e", 0.1926, 0.6487, 0.9928], ["C", "4e", 0.2045, 0.5798, 0.6594], ["C", "4e", 0.365, 0.638, 0.8832], ["C", "4e", 0.4972, 0.6054, 0.6858], ["N", "4e", 0.3057, 0.6657, 0.0316], ["N", "4e", 0.3189, 0.5985, 0.6992], ["N", "4e", 0.4012, 0.5789, 0.5747], ["N", "4e", 0.4796, 0.6412, 0.8729], ["H", "4e", 0.047, 0.5915, 0.7886], ["H", "4e", 0.1407, 0.67, 0.1118], ["H", "4e", 0.1739, 0.5457, 0.5129], ["H", "4e", 0.4184, 0.098, 0.8635], ["H", "4e", 0.4586, 0.1635, 0.5112], ["Cl", "4e", 0.0303, 0.1609, 0.1631], ["Cl", "4e", 0.1879, 0.0873, 0.7091], ["Cl", "4e", 0.3372, 0.1665, 0.2425]], "relaxed_in": "r²SCAN+rVV10", "starting_structure": "a measured one from the Crystallography Open Database"}, "ground_state": {"method": "r²SCAN+rVV10", "program": "dft", "energy_above_hull_meV_per_atom": 219, "magnetic_order": "none"}, "notes_on_the_results": {"notes": ["Holes, whose edge lies at the zone-boundary point k = (0.5, 0, 0): 3.55 mₑ along c, 7.29 along b and 76 normal to the bc plane, with a harmonic mean of 6.95. Their density-of-states mass, with all bands and valleys, is 6.16 mₑ. At the edge's own wavevector, the next band lies 0.06 eV lower. Among the states within 0.1 eV of the edge, that vertical distance falls to zero."], "on_the_method": {"known_error": "We have no test on bands as narrow as its electrons' and holes', whose masses depend strongly on the functional, and whose real carriers often hop as small polarons."}}, "run_times": {"this_property": ["r²SCAN+rVV10 single point with band energies, 5 runs (72 atoms, 12 k-points): from 27 s (bands at 24 k-points) to 2.0 min (bands at 320 k-points) on 16 vCPUs (AMD EPYC), summing to 6.7 min.", "BoltzTraP2, band interpolation and Boltzmann transport (72 atoms, 20 bands, 244 irreducible k-points): 4 s on 4 vCPUs (Intel Xeon).", "Together these used 1.8 vCPU-hours."]}}